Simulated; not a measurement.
{"formula": "Zr4NiSn", "space_group": "P4/mcc", "property": "electric field gradients and quadrupole couplings", "method": {"name": "r²SCAN", "program": "our DFT code", "known_error": "In our tests on 74 crystals, none a known magnet or with a U, 83 quadrupole couplings lay typically 10% from the measured ones, but small ones can be far off, and in four salts with nearly degenerate d orbitals Fe's Mössbauer splittings were mostly 1.6 to 3 times too large."}, "notes": ["The gradients are for atoms at rest. Vzz is the tensor's principal value of largest size. A coupling is the size of eQVzz/h, for the isotope's tabulated quadrupole moment Q (Stone, IAEA, INDC(NDS)-0833, 2021).", "Spin–orbit coupling is left out, which can move the gradients at and beside Sn. In our tests it moved some heavy elements' by next to nothing, and Bi's in Bi₂Se₃ by over half.", "The gradient at Ni is less sure than the known error says. In our repeats of gradients over 0.3 × 10²¹ V/m² that passed our other checks, our DFT code's and VASP's sizes differed by over a quarter at 17 of 48 sites of Ni and 12 of 44 of Ir, against 4% of all others.", "The gradients are those of the magnetic state, whose order, uneven filling of the orbitals or slight distortion can give a site a gradient or an asymmetry that the structure's symmetry forbids. Where it makes a site's atoms differ, the largest is given. An NQR line leaves out the hyperfine field of that order, which would split it."], "caution": "Some of these results are doubtful; see the notes after them.", "structure": {"cell": {"a": 6.693, "c": 5.593}, "sites": [["Zr", "8m", 0.1412, 0.3246, 0], ["Ni", "2a", 0, 0, 0.25], ["Sn", "2c", 0.5, 0.5, 0.25]], "relaxed_in": "r²SCAN", "starting_structure": "a calculated one from the Alexandria database"}, "values": {"sites": {"Zr": {"Vzz_1e21_V_per_m2": 6.09, "asymmetry": 0.37, "isotope": "91Zr", "quadrupole_coupling_size_MHz": 25.9, "highest_NQR_line_MHz": 7.58}, "Ni": {"Vzz_1e21_V_per_m2": 4.22, "asymmetry": 0.0, "Vzz_axis": "along c (towards a neighbouring Ni)", "isotope": "61Ni", "quadrupole_coupling_size_MHz": 16.5, "highest_NQR_line_MHz": 8.26}, "Sn": {"Vzz_1e21_V_per_m2": 18.1, "asymmetry": 0.0}}}, "ground_state": {"method": "r²SCAN", "program": "our DFT code", "energy_above_hull_meV_per_atom": 87, "magnetic_order": "ferromagnetic", "kind_of_order_is_decided_in_this_method": false}, "notes_on_the_results": {"notes": ["By Löwdin's projections, Ni's d orbitals hold 8.77 electrons, and dxy + dx²−y² − (dxz + dyz)/2 − dz² is +0.08, with z along the axis of Vzz. These counts move charge from anions to cations, so they compare only between sites with like neighbours, and to about 0.03 electron. A positive imbalance makes Vzz more positive, but uneven p orbitals, which aren't counted, often outweigh it.", "At Zr and Sn, a coarser mesh of k-points may change the gradient by up to a quarter, or by 0.04 × 10²¹ V/m² where it is small.", "The remaining notes are on the crystal's structure and ground state.", "The magnetic order is undecided, since the lowest states are too close to rank with confidence. DFT often gives a metal weak moments that the real one lacks, so this one's may not be real."]}, "run_times": {"this_property": ["Our DFT code, r²SCAN single point with electric field gradients, 2 runs (12 atoms, spin-polarised): 23 s (360 k-points) and 2.0 min (768 k-points) on 16 vCPUs.", "Our DFT code, r²SCAN single point (12 atoms, 360 k-points, spin-polarised): 51 s on 16 vCPUs (Intel Xeon).", "Together these used 51 vCPU-minutes."]}}